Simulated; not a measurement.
{"formula": "C10H18P2Pb", "space_group": "C2/c", "property": "Bader charges", "method": {"name": "r²SCAN+rVV10, with Bader's analysis of the density", "program": "our DFT code", "known_error": "In our tests on over 100 crystals, our DFT code's and VASP's mean charges of an element differed by 0.01 e in the median, and by about 0.3 e at most, in perchlorates, where our DFT code's match a calculation with all the electrons."}, "notes": ["Sites are numbered by element in the order of the structure's list, and are given only where an element's atoms differ by 0.05 e or more.", "A Bader charge is not an oxidation state: in a salt it's usually smaller, and in an alloy it also counts how the atoms share the space.", "Our own script averages the atoms' charges, and gives any maximum of the density on a bond between two like atoms of a non-metal or metalloid to those atoms.", "The values leave out spin–orbit coupling.", "The remaining notes are on the crystal's structure and ground state.", "In a crystal of molecules, the gap in r²SCAN+rVV10 was typically 35 to 45% narrower than by G₀W₀ in our tests.", "With spin–orbit coupling a gap in r²SCAN+rVV10 is usually too narrow, so it needn't be nearer the real one than the gap without."], "values": {"mean_charges_e": {"Pb": 0.73, "C": -0.28, "P": 1.01, "H": 0.0}, "charges_of_unlike_sites_e": {"C1": -1.44, "C2": 0.13, "C3": -0.02, "C4": -0.03, "C5": -0.02}, "mean_basin_volumes_Å3": {"Pb": 32.6, "C": 9.4, "P": 22.8, "H": 6.9}}, "structure": {"cell": {"a": 19.523, "b": 5.924, "c": 10.453, "beta": 95.58}, "sites": [["Pb", "4e", 0, 0.1006, 0.25], ["C", "8f", 0.0581, 0.2816, 0.7948], ["C", "8f", 0.1321, 0.3001, 0.8502], ["C", "8f", 0.1418, 0.1881, 0.9827], ["C", "8f", 0.1518, 0.4493, 0.3661], ["C", "8f", 0.1798, 0.1902, 0.7602], ["P", "8f", 0.0209, 0.2983, 0.6306], ["H", "8f", 0.1084, 0.2673, 0.048], ["H", "8f", 0.1182, 0.3654, 0.4291], ["H", "8f", 0.1292, 0.0086, 0.977], ["H", "8f", 0.1469, 0.3644, 0.2728], ["H", "8f", 0.1693, 0.0098, 0.7494], ["H", "8f", 0.1733, 0.2676, 0.6647], ["H", "8f", 0.195, 0.206, 0.0247], ["H", "8f", 0.2051, 0.4311, 0.4081], ["H", "8f", 0.2336, 0.2111, 0.7979]], "relaxed_in": "r²SCAN+rVV10", "starting_structure": "a measured one from the Crystallography Open Database"}, "ground_state": {"method": "r²SCAN+rVV10", "program": "our DFT code", "energy_above_hull_meV_per_atom": 129, "magnetic_order": "none"}, "notes_on_the_results": {"notes": ["The remaining notes are on the crystal's structure and ground state.", "Its volume ends 5% smaller than in the measured structure from which it began. The calculation leaves out thermal and zero-point expansion."]}, "run_times": {"this_property": ["Our DFT code, r²SCAN+rVV10 single point with Bader charges (62 atoms, 80 k-points): 42 s on 16 vCPUs (AMD EPYC)."]}}